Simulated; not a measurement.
{"formula": "K2CuVS4", "space_group": "Fddd", "property": "spin–orbit splittings at the band edges", "method": {"name": "r²SCAN with spin–orbit coupling", "program": "dft", "known_error": "In our tests on 11 semiconductors with no atom heavier than tellurium, r²SCAN's split-off energies were typically 5% under the measured ones (in Carrier and Wei, arXiv:cond-mat/0403409), while its gaps are usually too narrow, and its spin splittings have had only one test against measurement (Sakano et al., arXiv:1205.3005)."}, "notes": ["The bands, and so the gap, were made self-consistent with spin–orbit coupling, with no atom moved.", "The crystal has an inversion, which with time reversal keeps every level twofold, so no band's spins are split.", "Coordinates of k are in the reciprocal axes of the conventional cell.", "The remaining notes are on the crystal's structure and ground state.", "r²SCAN+rVV10 puts Cu's and Ag's filled d levels too high, so such a compound's gap is typically 0.6 to 1.1 eV too narrow, and can close."], "structure": {"origin_choice": 2, "cell": {"a": 5.378, "b": 12.738, "c": 22.366}, "sites": [["K", "16g", 0.125, 0.125, 0.4454], ["Cu", "8a", 0.125, 0.125, 0.125], ["V", "8b", 0.125, 0.125, 0.625], ["S", "32h", 0.1068, 0.2762, 0.9306]], "relaxed_in": "r²SCAN+rVV10", "starting_structure": "a calculated one from the Materials Project"}, "values": {"r²SCAN_gap_without_the_coupling_eV": 1.44, "r²SCAN_gap_with_the_coupling_eV": 1.43, "valence_top_at": "near k = (0.48, 0.02, 0.06)", "conduction_bottom_at": "zone-boundary point k = (0, 0, 1)", "valence_spin_splitting_meV": 0, "valence_spin_splitting_coefficient_α_eV_Å": 0, "conduction_spin_splitting_meV": 0, "conduction_spin_splitting_coefficient_α_eV_Å": 0}, "ground_state": {"method": "r²SCAN+rVV10", "program": "dft", "energy_above_hull_meV_per_atom": 0, "magnetic_order": "none"}, "notes_on_the_results": {"notes": ["Without the coupling, neither edge is a threefold level that lies clear of the other bands, so no split-off energy is given."]}, "run_times": {"this_property": ["r²SCAN single point (16 atoms, 30 k-points): 10 s on 4 vCPUs (AMD EPYC).", "r²SCAN single point (16 atoms, 160 k-points): 11 s on 16 vCPUs (AMD EPYC).", "r²SCAN single point with band energies (16 atoms, 30 k-points, bands at 43 k-points): 10 s on 16 vCPUs (AMD EPYC).", "r²SCAN single point with band energies, 2 runs (16 atoms, 30 k-points): 21 s (bands at 28 k-points) and 23 s (bands at 30 k-points) on 4 vCPUs (AMD EPYC).", "r²SCAN+SOC single point with band energies (16 atoms, 30 k-points, with a search for the band edges over many further k-points): 22 s on 16 vCPUs (AMD EPYC).", "Together these used 15 vCPU-minutes."]}}